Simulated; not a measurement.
{"formula": "Ta2O3(TeO3)2", "space_group": "P2_1/c", "property": "point defect", "of": {"defect": "Tb on Te's site", "site": ["Te", "4e", 0.461, 0.064, 0.8338]}, "method": {"name": "HSE06 supercell at one k-point, with the atoms held where r²SCAN left them after a search in PBEsol, and corrected for its size, with the 4f electrons of Tb held in the core, as many as Tb³⁺ has", "program": "VASP 6.6.1, with our DFT code for the band gap and the permittivities, and pydefect 0.10.1 for the correction", "known_error": "This sort of defect wasn't checked systematically, but donors' levels deeper than 0.1 eV were 0.3 eV from measured ones on average, and anion vacancies' 0.5 eV; any level at which the 4f shell of Tb gains or loses an electron is missing, and so is any charge that needs one."}, "notes": ["The 4f electrons of Tb are held in the core, so any band edge, level or trapping that they would bring is left out.", "This Tb has no valence electron left to give once the defect's charge is −1, so at +3 the further holes are on the host's atoms. Only the nearest neighbours are listed, so longer bonds may be left out.", "In such a compound of Ta, HSE06's gap may be too wide as well as too narrow, and the levels' depths err with it.", "The remaining notes are on the crystal's structure and ground state.", "In a wide-gap oxide of Ti, V, Nb, Ta, Mo or W, the gap in r²SCAN is typically 0 to 15% below the measured edge of absorption, by our tests."], "caution": "Some of these results are doubtful; see the notes after them.", "values": {"host_band_gap_eV": 4.67, "stable_charges": null, "transition_levels": [{"charges": "+3/+2", "above_valence_band_eV": 0.98, "below_conduction_band_eV": 3.69}, {"charges": "+2/-1", "above_valence_band_eV": null, "below_conduction_band_eV": null}]}, "structure": {"cell": {"a": 7.155, "b": 7.557, "c": 14.731, "beta": 102.78}, "sites": [["Ta", "4e", 0.0538, 0.2011, 0.9329], ["Ta", "4e", 0.3671, 0.0042, 0.5986], ["Te", "4e", 0.1292, 0.6367, 0.8162], ["Te", "4e", 0.461, 0.064, 0.8338], ["O", "2a", 0, 0, 0], ["O", "2d", 0.5, 0, 0.5], ["O", "4e", 0.0946, 0.5923, 0.6886], ["O", "4e", 0.1142, 0.0977, 0.3531], ["O", "4e", 0.1751, 0.6705, 0.0526], ["O", "4e", 0.2076, 0.196, 0.5439], ["O", "4e", 0.2771, 0.0487, 0.7202], ["O", "4e", 0.2845, 0.065, 0.9104], ["O", "4e", 0.3986, 0.657, 0.8327], ["O", "4e", 0.4803, 0.1914, 0.3284]], "relaxed_in": "r²SCAN", "starting_structure": "a measured one from the Crystallography Open Database"}, "ground_state": {"method": "r²SCAN", "program": "our DFT code", "energy_above_hull_meV_per_atom": 0, "magnetic_order": "none"}, "notes_on_the_results": {"notes": ["Charges from +3 to −1 were calculated, in a supercell of 104 atoms whose images lie 10.4 Å apart. There, at one mean-value k-point, away from Γ, VASP relaxed 16 defect structures with PBEsol, and then, with r²SCAN, the best at each charge that the defect held. A relaxation stops, often at its first step in the second functional, once it is predicted to gain under 4 meV more in the first or 8 meV in the second, and that gain is counted. One that runs out of steps may have up to 50 meV left. The size correction (after Kumagai and Oba) uses a static permittivity of 20 to 27 by axis. Of two sites it is on the one that is lowest at a charge of −1, by 0.23 eV in PBEsol. Its other charges were started only there, and on another site its levels may differ.", "VASP then ran HSE06 on five of the defect's structures and on the perfect cell, with the atoms held. Those are the states that were stable in r²SCAN or might become so, and the hybrid hasn't tested any other charge. The valence-band top is the perfect cell's highest level, moved by r²SCAN's step from its k-point to the true top, and the gap of 4.7 eV is HSE06's by our DFT code. These values leave out spin–orbit coupling, which narrows the ground state's gap by 0.10 eV.", "The study in r²SCAN has these doubts. The closed shell at a charge of +1 came out unstable beside a stable open one, from whose structure it wasn't started. So a lower form or spin of it may have been missed, and its energy and levels aren't settled. The hybrid ran only on its structures, so a level beside a charge of +1 isn't settled here either.", "As the Fermi level rises through the gap, the defect's charge seems to go from +3 to +2, then −1. (+3/+2) lies 0.98 eV above the valence-band top and 3.69 eV below the conduction-band bottom. (+2/−1) isn't settled, and came out 1.65 eV above the valence-band top and 3.02 eV below the conduction-band bottom. It takes more than one electron at once (negative U), and there the charge +1 lies 0.12 eV higher and 0 lies 0.39 eV higher.", "Counting from the valence-band top, the study from r²SCAN's energies, in the same gap, has (+3/+2) at 0.88 eV; (+2/−1) at 1.57 eV. Not all of that study's levels are settled.", "At a charge of −1, it has 5 O at 2.15 to 2.52 Å, where Te had 3 O at 1.86 to 1.89 Å, and lies 0.7 Å off the site. At a charge of +2, with one unpaired electron and 93% of the atoms' spin on two O, it has 7 O at 2.22 to 2.56 Å, where Te had 3 O at 1.86 to 1.89 Å, and lies 1.1 Å off the site, and one O atom has moved 0.9 Å off its site, and two O have formed a bond of 1.35 Å. At a charge of +3, it has 6 O at 2.23 to 2.58 Å, where Te had 3 O at 1.86 to 1.89 Å (of which 1 O is now 3.34 Å away), and lies 1.7 Å off the site, and one O atom has moved 1.6 Å towards the defect's site, and two O have formed a bond of 1.42 Å.", "At a charge of +2, HSE06 leaves a force of 1.5 eV/Å, net of any in the perfect cell, on an atom, so that state might gain up to some tenths of an eV by relaxing."]}, "run_times": {"this_property": ["Our DFT code, r²SCAN single point (52 atoms, 18 k-points): 15 s on 16 vCPUs (Intel Xeon).", "Our DFT code, HSE06 single point with band energies (52 atoms, 8 k-points, bands at 2 k-points): 2.1 min on 32 vCPUs (AMD EPYC).", "Our DFT code, r²SCAN single point with band energies (52 atoms, 24 k-points, bands at 4 k-points): 11 s on 16 vCPUs (AMD EPYC).", "Our DFT code, r²SCAN DFPT Γ-point phonons, permittivity and Born charges with their ground state (52 atoms, 18 k-points, further k-points of its own for the field's response): 2.8 min on 16 vCPUs (AMD EPYC).", "pydefect, finite-size charge corrections, 21 runs: 1 to 3 s each on 4 vCPUs (AMD EPYC), summing to 41 s.", "Its runs, timed or not, include those on the perfect crystal, and the semilocal search for the defect's structures."]}}